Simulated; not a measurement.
{"formula": "NaV5Te8", "space_group": "Cm", "property": "magnetic ordering temperature, exchange couplings and magnons", "method": {"name": "r²SCAN+rVV10 fit to collinear orders' energies, with a classical Monte Carlo", "program": "The DFT code and UppASD 6.0.2", "known_error": "On insulators in our tests, it came within a quarter of the measured ordering temperature for 8 of 17, and was mostly too high."}, "notes": ["The couplings are from the energies of collinear orders, with the relaxed crystal held. 25 runs were made, in cells of up to 28 atoms. The k-meshes have 30 to 60 points.", "The Curie–Weiss temperature is much rougher than an ordering temperature, and can have the wrong sign where couplings compete.", "A coupling's neighbours are the number of such pairs that an atom of its first site has, on average.", "The model lacks the coupling between spins two steps apart along a row of neighbours that repeats every 3.94 Å. Where other fits of ours had such a coupling, it made 23 of 149 otherwise stable orders unstable, so a spiral isn't ruled out for the crystal.", "An element's sites are numbered as they come in the structure.", "The values leave out spin–orbit coupling.", "The remaining notes are on the crystal's structure and ground state.", "r²SCAN+rVV10 can choose the wrong magnetic order, or give one to a crystal that really has none."], "caution": "Some of these results are doubtful; see the notes after them.", "values": {"neel_temperature_K": 388, "mean_field_temperature_K": 732, "curie_weiss_temperature_K": 598, "model_keeps_the_order": true, "magnon_bandwidth_meV": 363, "fastest_magnon_speed_km_per_s": 14, "slowest_magnon_speed_km_per_s": 10, "mean_spins_with_what_they_induce_μB": {"V1": 2.0, "V2": 2.0, "V3": 1.8, "V4": 1.9, "V5": 2.1}, "chief_couplings": [{"pair": "V1–V2", "distance_Å": 3.19, "neighbours": 1, "spins": "parallel", "J_meV": 29.0}, {"pair": "V4–V5", "distance_Å": 3.39, "neighbours": 1, "spins": "opposed", "J_meV": -29.5}, {"pair": "V3–V5", "distance_Å": 3.41, "neighbours": 2, "spins": "parallel", "J_meV": 71.3}, {"pair": "V2–V4", "distance_Å": 3.45, "neighbours": 2, "spins": "parallel", "J_meV": 66.6}, {"pair": "V4–V4", "distance_Å": 3.94, "neighbours": 2, "spins": "parallel", "J_meV": 25.4}, {"pair": "V1–V3", "distance_Å": 4.1, "neighbours": 2, "spins": "parallel", "J_meV": 13.0}, {"pair": "V1–V5", "distance_Å": 4.39, "neighbours": 2, "spins": "parallel", "J_meV": 23.8}, {"pair": "V2–V3", "distance_Å": 5.07, "neighbours": 2, "spins": "parallel", "J_meV": 4.2}, {"pair": "V2–V5", "distance_Å": 5.21, "neighbours": 2, "spins": "parallel", "J_meV": 3.9}]}, "structure": {"cell": {"a": 20.561, "b": 3.939, "c": 9.322, "beta": 106.99}, "sites": [["Na", "2a", 0, 0, 0], ["V", "2a", 0.1331, 0, 0.4754], ["V", "2a", 0.1809, 0, 0.8335], ["V", "2a", 0.4617, 0, 0.4986], ["V", "2a", 0.7588, 0, 0.1387], ["V", "2a", 0.8287, 0, 0.5159], ["Te", "2a", 0.0476, 0, 0.6455], ["Te", "2a", 0.2383, 0, 0.3385], ["Te", "2a", 0.3088, 0, 0.9988], ["Te", "2a", 0.397, 0, 0.7086], ["Te", "2a", 0.5513, 0, 0.3075], ["Te", "2a", 0.6313, 0, 0.9814], ["Te", "2a", 0.7184, 0, 0.6536], ["Te", "2a", 0.8975, 0, 0.3128]], "relaxed_in": "r²SCAN+rVV10", "starting_structure": "a calculated one from the Alexandria database"}, "ground_state": {"method": "r²SCAN+rVV10", "program": "dft", "energy_above_hull_meV_per_atom": 43, "magnetic_order": "antiferromagnetic"}, "notes_on_the_results": {"notes": ["They are fitted to E = −Σ J e·e over pairs of unit vectors, so a positive J favours parallel spins. There are 17 couplings, out to 5.2 Å, which take in those of longer bonds. Of the couplings, 8 are too small to tell from none, and taken as none. The fit misses the energies by 2.1 meV per spin, where those energies span 140 meV per spin. With only 9 of the couplings it misses by 4.1, so the others may be standing in for something else, and the results are rough.", "All of one atom's couplings add up to: V1 +103, V2 +178, V3 +177, V4 +213, V5 +228 meV. In such a sum each counts as positive where it favours this order. In the model, parallel spins lie 12 meV per spin above this order, with the structure held.", "In the model this order is stable against every small turn, so no spiral, canting or other order lies lower.", "The magnons are from linear spin-wave theory without anisotropy. The highest magnons lie above this calculation's gap of about 0.22 eV, though the theory assumes that they lie far below the electrons' own excitations. So their bandwidth may be far too high.", "With the same couplings, quantum spins that all had one S would have mean-field and Curie–Weiss temperatures (S + 1)/S times as large as these classical ones. But the model's moments differ in size, and if the real spins do too, no such factor holds.", "The remaining notes are on the crystal's structure and ground state.", "Calculated moments can open a gap as narrow as this crystal's in one that is really a metal, as r²SCAN's do in TaSe₂, though a real gap may also be wider."]}, "run_times": {"this_property": ["r²SCAN+rVV10 single point, 25 runs (spin-polarised): from 8 s (14 atoms, 60 k-points) to 2.2 min (28 atoms, 30 k-points) on 16 vCPUs (AMD EPYC), summing to 9.7 min.", "UppASD, classical Heisenberg Monte Carlo temperature scan with the model's ground state and spin waves (10 spins and 30 couplings per cell, supercells of some thousands of spins): 30 s on 16 vCPUs (AMD EPYC).", "Together these used 2.7 vCPU-hours."]}}